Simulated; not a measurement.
{"series": "Capture at the (0/-1) level of defects on a site of O in θ-Al₂O₃", "what_changes": "the atom that is put in", "about": "These values are gathered from the members' own records, and the series may have further members that aren't given here. A pair of members is compared in the methods that have both. The methods disagree on it if two put it in opposite orders, each by more than any stated margin, and it's otherwise too close to tell if one is within that margin. Signs are counted likewise. A percentage is null where the mean size is within the margin. Agreement between methods doesn't show that they're right.", "quantities": [{"quantity": "the level above the valence band, in eV", "methods_and_checks": ["DFT, in supercells of 120 to 224 sites, with the screened hybrid HSE06, r²SCAN with 1/ε∞ of exact exchange (DD-r²SCAN), the middle-range hybrid HISS and plain r²SCAN. Each has its own band edges and its own curves, along the line between the two charges' minima. A small v is a vacancy. HSE06's levels passed their lab check, missing 55 measured ones, mostly in Si, Ge and GaN, by 0.13 eV on average (10% of the gap), while HISS's and r²SCAN's failed it. HSE06's differences within a host missed by 0.14 eV, nearly their own mean size, its only three in oxides were about 0.4 eV too shallow, and no gate oxide or silicon nitride was checked."], "members": [{"member": "v_O", "note": "It lies on site 3 of O's 3 kinds (3 Al at a mean 1.79 Å in the crystal). It's outside the gap in r²SCAN.", "HSE06": 6.51, "DD-r²SCAN": 7.74, "HISS": 7.32, "r²SCAN": 5.63}, {"member": "F_O", "note": "It lies on site 3 of O's 3 kinds (3 Al at a mean 1.79 Å in the crystal). 0 is never the stable charge. Its own record has further notes.", "HSE06": 5.85, "DD-r²SCAN": 7.22, "HISS": 6.7, "r²SCAN": 5.16}], "agreement": {"margin": 0.03, "all methods": {"on_each_member's_sign": {"agree": 2, "disagree": 0}, "on_each_pair's_order": {"agree": 1, "disagree": 0}}, "DD-r²SCAN against HSE06": {"on_each_member's_sign": {"agree": 2, "disagree": 0}, "on_each_pair's_order": {"agree": 1, "disagree": 0}, "mean_difference": 1.3, "mean_absolute_difference_as_percent_of_the_mean_size": 21.0, "mean_absolute_difference_in_changes_between_members_as_percent_of_their_mean_size": 21.2}, "HISS against HSE06": {"on_each_member's_sign": {"agree": 2, "disagree": 0}, "on_each_pair's_order": {"agree": 1, "disagree": 0}, "mean_difference": 0.83, "mean_absolute_difference_as_percent_of_the_mean_size": 13.4, "mean_absolute_difference_in_changes_between_members_as_percent_of_their_mean_size": 6.1}, "r²SCAN against HSE06": {"on_each_member's_sign": {"agree": 2, "disagree": 0}, "on_each_pair's_order": {"agree": 1, "disagree": 0}, "mean_difference": -0.785, "mean_absolute_difference_as_percent_of_the_mean_size": 12.7, "mean_absolute_difference_in_changes_between_members_as_percent_of_their_mean_size": 28.8}}}, {"quantity": "the mean of the two charges' relaxation energies, in eV", "methods_and_checks": ["DFT, in supercells of 120 to 224 sites, with the screened hybrid HSE06, r²SCAN with 1/ε∞ of exact exchange (DD-r²SCAN), the middle-range hybrid HISS and plain r²SCAN. Each has its own band edges and its own curves, along the line between the two charges' minima. A small v is a vacancy. These missed their lab check: 20 in HSE06, mostly in GaN, were too large by 0.17 eV on average (53% of their mean), as an offset and not a factor, though changes within a host were good to 28%."], "members": [{"member": "v_O", "note": "It lies on site 3 of O's 3 kinds (3 Al at a mean 1.79 Å in the crystal). HSE06's and r²SCAN's rest on an extended curve.", "HSE06": 1.17, "DD-r²SCAN": 1.3, "HISS": 1.31, "r²SCAN": 1.16}, {"member": "F_O", "note": "It lies on site 3 of O's 3 kinds (3 Al at a mean 1.79 Å in the crystal). 0 is never the stable charge. Its own record has further notes.", "HSE06": 1.72, "DD-r²SCAN": 1.91, "HISS": 1.94, "r²SCAN": 1.62}], "agreement": {"margin": 0.03, "all methods": {"on_each_member's_sign": {"agree": 2, "disagree": 0}, "on_each_pair's_order": {"agree": 1, "disagree": 0}}, "DD-r²SCAN against HSE06": {"on_each_member's_sign": {"agree": 2, "disagree": 0}, "on_each_pair's_order": {"agree": 1, "disagree": 0}, "mean_difference": 0.16, "mean_absolute_difference_as_percent_of_the_mean_size": 11.1, "mean_absolute_difference_in_changes_between_members_as_percent_of_their_mean_size": 10.9}, "HISS against HSE06": {"on_each_member's_sign": {"agree": 2, "disagree": 0}, "on_each_pair's_order": {"agree": 1, "disagree": 0}, "mean_difference": 0.18, "mean_absolute_difference_as_percent_of_the_mean_size": 12.5, "mean_absolute_difference_in_changes_between_members_as_percent_of_their_mean_size": 14.5}, "r²SCAN against HSE06": {"on_each_member's_sign": {"agree": 2, "disagree": 0}, "on_each_pair's_order": {"agree": 1, "disagree": 0}, "mean_difference": -0.055, "mean_absolute_difference_as_percent_of_the_mean_size": 3.8, "mean_absolute_difference_in_changes_between_members_as_percent_of_their_mean_size": 16.4}}}, {"quantity": "the classical barrier to capturing an electron, in eV, where the level is in the gap and the curves give one under 2.5", "methods_and_checks": ["DFT, in supercells of 120 to 224 sites, with the screened hybrid HSE06, r²SCAN with 1/ε∞ of exact exchange (DD-r²SCAN), the middle-range hybrid HISS and plain r²SCAN. Each has its own band edges and its own curves, along the line between the two charges' minima. A small v is a vacancy. These missed their lab check: half of 16 in HSE06 were 0.12 to 2.3 eV where the measured activation energy is under 0.09, so a high one doesn't show that the real capture is slow."], "members": [{"member": "v_O", "note": "It lies on site 3 of O's 3 kinds (3 Al at a mean 1.79 Å in the crystal).", "DD-r²SCAN": 0.03}, {"member": "F_O", "note": "It lies on site 3 of O's 3 kinds (3 Al at a mean 1.79 Å in the crystal). 0 is never the stable charge. Its own record has further notes.", "DD-r²SCAN": 0.03, "HISS": 0.09}]}]}